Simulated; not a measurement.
{"formula": "Ca3Cu2Zn2As4", "space_group": "P-3m1", "property": "point defect", "of": {"defect": "La on Ca's site", "site": ["Ca", "1a", 0, 0, 0]}, "method": {"name": "HSE06 supercell at one k-point, with the atoms held where r²SCAN left them after a search in PBEsol, and corrected for its size", "program": "VASP 6.6.1, with our DFT code for the band gap and the permittivities, our DFT code for the step to the valence-band top, and pydefect 0.10.1 for the correction", "known_error": "Twenty donors' levels were 0.13 eV from measured ones on average, but the eight deeper than 0.1 eV were 0.3 off and the worst 1.2. Any check of this hybrid's levels against measurement, here or in the notes, used r²SCAN's step from the supercell's highest filled level to the valence-band top. None was repeated with the hybrid's own step, which is used here. That step is calculated in our DFT code, and is taken to be the same in VASP."}, "notes": ["Each charge's spin was chosen at a k-point that splits degenerate levels, and in PBEsol unless another came close there, so a higher one may be the true one. Only the nearest neighbours are listed, so longer bonds may be left out."], "caution": "Some of these results are doubtful; see the notes after them.", "values": {"host_band_gap_eV": 0.67, "stable_charges": [1, 0], "further_charges_may_be_stable": true, "transition_levels": [{"charges": "+1/0", "above_valence_band_eV": 0.39, "below_conduction_band_eV": 0.28}]}, "structure": {"cell": {"a": 4.155, "c": 14.911}, "sites": [["Ca", "1a", 0, 0, 0], ["Ca", "2c", 0, 0, 0.2661], ["Cu", "2d", "1/3", "2/3", 0.1347], ["Zn", "2d", "1/3", "2/3", 0.5616], ["As", "2d", "1/3", "2/3", 0.3876], ["As", "2d", "1/3", "2/3", 0.8669]], "relaxed_in": "r²SCAN", "starting_structure": "a calculated one from the Open Quantum Materials Database"}, "ground_state": {"method": "r²SCAN", "program": "our DFT code", "energy_above_hull_meV_per_atom": 0, "magnetic_order": "none"}, "notes_on_the_results": {"notes": ["Charges from +1 to −3 were calculated, in a supercell of 77 atoms whose images lie 11.0 Å apart. There, at one mean-value k-point, away from Γ, VASP relaxed 19 defect structures with PBEsol, and then, with r²SCAN, the best at each charge that the defect held. A relaxation stops, often at its first step in the second functional, once it is predicted to gain under 4 meV more in the first or 8 meV in the second, and that gain is counted. One that runs out of steps may have up to 50 meV left. The size correction (after Kumagai and Oba) uses a static permittivity of 17 to 21 by axis, from our DFT code's perturbation theory with r²SCAN. That functional gives this crystal a direct gap of only 0.21 eV, so the permittivity is a rough one, from a coarse k-mesh that avoids the points of high symmetry. Of two sites it is on the one that is lowest at a charge of +1, by 0.02 eV in PBEsol. Its other charges were started only there, and on another site its levels may differ.", "VASP then ran HSE06 on three of the defect's structures and on the perfect cell, with the atoms held. Those are the states that were stable in r²SCAN or might become so, with any other spin that lay lowest in PBEsol but that neither of the two could hold, and the hybrid hasn't tested any other charge. The valence-band top is the perfect cell's highest level, moved by HSE06's own step from its k-point to the true top, and the gap of 0.7 eV is HSE06's by our DFT code. The step from the perfect cell's highest filled level to the valence-band top is 0.56 eV, by two HSE06 runs in our DFT code on r²SCAN's structures: the perfect supercell at its one k-point, and the crystal's own cell on a k-mesh. Having only one k-point shifts that level, usually downwards through the exact exchange, and counting the step from it cancels that error.", "A carrier is widely spread in the hybrid. In so small a cell its exchange with itself and the size correction then make its level too deep, so that isn't settled.", "A charge of −1 isn't counted, since its last carriers are probably the band's own, which only so small a cell holds near the defect.", "As the Fermi level rises through the gap, the defect's charge seems to go from +1 to 0, then −1. (+1/0) lies 0.39 eV above the valence-band top and 0.28 eV below the conduction-band bottom. (0/−1) isn't settled, and came out 0.65 eV above the valence-band top and 0.02 eV below the conduction-band bottom.", "Counting from the valence-band top, the study from r²SCAN's energies, in the same gap, has (+1/0) at 0.35 eV.", "At a charge of +1, it has 6 As at 3.11 Å and 6 Cu at 3.15 Å, where Ca had 6 As at 3.11 Å and 6 Cu at 3.13 Å. At a charge of 0, with one unpaired electron and 32% of the atoms' spin on one La, it has 6 Cu at 3.11 to 3.17 Å, 6 As at 3.13 to 3.16 Å and 8 Ca at 4.00 to 4.17 Å, where Ca had 6 As at 3.11 Å, 6 Cu at 3.13 Å and 8 Ca at 3.97 to 4.15 Å. At a charge of −1, with two unpaired electrons and 32% of the atoms' spin on one La, it has 6 Cu at 3.11 to 3.14 Å, 6 As at 3.17 Å and 8 Ca at 4.00 to 4.14 Å, where Ca had 6 As at 3.11 Å, 6 Cu at 3.13 Å and 8 Ca at 3.97 to 4.15 Å.", "At a charge of −1 a carrier has a wide orbital, which in so small a cell gains up to 0.08 eV too much by exchange with itself, so it may be bound that much less.", "Where La has a partly filled d or f shell, its levels are less sure, since its structures and spins come from semilocal functionals, and a hybrid too can misplace such a shell. At a charge of −1 the extra electrons spread widely from each of the search's usual starting structures that settled in PBEsol, whose conduction band lies too low. A DX centre isn't ruled out.", "The remaining notes are on the crystal's structure and ground state.", "In r²SCAN, a gap as narrow as this crystal's is often half the real one, or less."]}, "run_times": {"this_property": ["Our DFT code, r²SCAN single point (11 atoms, 72 k-points): 8 s on 4 vCPUs (AMD EPYC).", "Our DFT code, HSE06 single point with band energies, 3 runs (11 atoms, 98 k-points): from 69 s (bands at 1 k-point) to 2.2 min (bands at 4 k-points) on 16 vCPUs (AMD EPYC), summing to 4.7 min.", "Our DFT code, r²SCAN single point with band energies (11 atoms, 98 k-points, bands at 4 k-points): 7 s on 4 vCPUs (AMD EPYC).", "Our DFT code, r²SCAN DFPT permittivity and Born charges with their ground state (11 atoms, 54 k-points): 3.0 min on 16 vCPUs (AMD EPYC).", "Our DFT code, r²SCAN DFPT Γ-point phonons with their ground state (11 atoms, 54 k-points): 8.1 min on 16 vCPUs (AMD EPYC).", "pydefect, finite-size charge corrections, 24 runs: 2 to 4 s each on 4 vCPUs (AMD EPYC), summing to 59 s.", "Our DFT code, HSE06 single point of the perfect supercell for the step to the valence-band top (77 atoms, 1 k-point): 22 s on 16 vCPUs (Intel Xeon).", "Our DFT code, HSE06 single point with band edges for the step to the valence-band top (11 atoms, 98 k-points): 12 s on 16 vCPUs (Intel Xeon).", "Its runs, timed or not, include those on the perfect crystal, and the semilocal search for the defect's structures."]}}